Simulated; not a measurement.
{"formula": "PaHSeBr", "space_group": "R3m", "property": "band gap", "method": {"name": "HSE06, without phonons or spin–orbit coupling", "program": "dft", "known_error": "We have no test on such magnets, and in our tests on four magnetic dioxides of actinides HSE06 missed the measured gap by 0.3 eV on average."}, "notes": ["The least direct gap is taken within one spin.", "HSE06's band edges were sought on its k-mesh, at points where the ground state's bands lie at or near their edges, and where its own levels pointed to a narrower gap. So a place that symmetry doesn't fix is usually taken from those bands, and is only rough.", "HSE06 with spin–orbit coupling isn't set up here for magnets.", "Spin–orbit coupling, which is left out, splits a partly filled f shell, and may change this gap markedly.", "Coordinates of k are in the reciprocal axes of the conventional cell.", "The remaining notes are on the crystal's structure and ground state.", "Few compounds of Pa have been made, so a missing competing phase is likelier than usual.", "A partly filled 5f shell has several states in r²SCAN, and a calculation can end in one that is up to 0.1 eV per atom above the lowest, with another gap and another ranking of the magnetic orders.", "r²SCAN puts the filled 5f levels of protactinium too high and the empty ones too low, which can close a gap, and then makes its magnetic order unreliable.", "r²SCAN+rVV10 can give a metal moments that are too large, or that the real one lacks, and can choose the wrong order."], "caution": "Some of these results are doubtful; see the notes after them.", "values": {"band_gap_eV": 2.04, "gap_type": "indirect", "valence_top_at": "Γ", "conduction_bottom_at": "zone-boundary point k = (0, 0.5, 1)", "least_direct_gap_eV": 2.23, "least_direct_gap_at": "near k = (0.15, 0.05, 0.01)", "band_gap_with_spin_orbit_eV": null, "sizes_of_the_largest_moments_within_atomic_spheres_μB": {"Pa": 0.78}}, "structure": {"cell": {"a": 3.921, "c": 20.468}, "sites": [["Pa", "3a", 0, 0, 0], ["H", "3a", 0, 0, 0.3271], ["Se", "3a", 0, 0, 0.7512], ["Br", "3a", 0, 0, 0.5689]], "relaxed_in": "r²SCAN+rVV10", "starting_structure": "a calculated one from the Alexandria database"}, "ground_state": {"method": "r²SCAN+rVV10", "program": "dft", "energy_above_hull_meV_per_atom": 4, "band_gap_eV": 0.0, "band_gap_with_spin_orbit_eV": 0.0, "magnetic_order": "ferromagnetic", "kind_of_order_is_decided_in_this_method": false}, "notes_on_the_results": {"notes": ["Both edges belong to the majority spin.", "HSE06's state is the lower of two that were found with the d or f orbitals filled differently, by 6 meV per atom.", "The structure was relaxed as a metal's, since r²SCAN+rVV10 leaves it no gap.", "The remaining notes are on the crystal's structure and ground state.", "The ground state's moments on protactinium are the spins alone, without the orbital moments that spin–orbit coupling brings. The real moments on protactinium, and their order, may be quite different, or they may vanish.", "The magnetic order is undecided, since the lowest states are too close to rank with confidence."]}, "run_times": {"this_property": ["HSE06 single point with band energies, 4 runs (4 atoms, 196 k-points, spin-polarised): from 59 s (bands at 4 k-points) to 5.3 min (bands at 14 k-points) on 16 vCPUs, summing to 15 min.", "PBEsol+U single point, 2 runs (4 atoms, 32 k-points, spin-polarised): 7 to 10 s each on 4 vCPUs (Intel Xeon).", "PBEsol+U search for the lowest filling of the orbitals (4 atoms, 32 k-points, spin-polarised, light settings): 25 s on 4 vCPUs (Intel Xeon).", "Together these used 4.0 vCPU-hours."]}}